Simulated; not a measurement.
{"formula": "LiSi2N3", "space_group": "Cmc2_1", "property": "point defect", "of": {"defect": "interstitial H"}, "method": {"name": "HSE06 supercell at one k-point, with the atoms held where r²SCAN left them after a search in PBEsol, and corrected for its size", "program": "VASP 6.6.1, with our DFT code for the band gap and the permittivities, and pydefect 0.10.1 for the correction", "known_error": "Hydrogen's levels were 0.09 eV from measured ones on average in eight semiconductors, though in wide gaps it came out deep where a shallow state is also seen."}, "notes": ["Charges from +1 to −1 were calculated, in a supercell of 96 atoms whose images lie 10.6 Å apart. There, at one mean-value k-point, away from Γ, VASP relaxed twelve defect structures with PBEsol, and then, with r²SCAN, the best at each charge that the defect held. A relaxation stops, often at its first step in the second functional, once it is predicted to gain under 4 meV more in the first or 8 meV in the second, and that gain is counted. One that runs out of steps may have up to 50 meV left. The size correction (after Kumagai and Oba) uses a static permittivity of 7.7 to 9.5 by axis.", "Only its likeliest places were calculated, so a lower one may have been missed. Only the nearest neighbours are listed, so longer bonds may be left out.", "The remaining notes are on the crystal's structure and ground state.", "The gap in r²SCAN is typically 20 to 30% too narrow, by our tests."], "caution": "Some of these results are doubtful; see the notes after them.", "structure": {"cell": {"a": 9.206, "b": 5.286, "c": 4.778}, "sites": [["Li", "4a", 0, 0.159, 0], ["Si", "8b", 0.1658, 0.3366, 0.4875], ["N", "4a", 0, 0.2255, 0.5666], ["N", "8b", 0.1981, 0.3606, 0.126]], "relaxed_in": "r²SCAN", "starting_structure": "a calculated one from the Materials Project"}, "values": {"host_band_gap_eV": 6.51, "stable_charges": [1, -1], "transition_levels": [{"charges": "+1/-1", "above_valence_band_eV": 3.84, "below_conduction_band_eV": 2.66}]}, "ground_state": {"method": "r²SCAN", "program": "our DFT code", "energy_above_hull_meV_per_atom": 0, "magnetic_order": "none"}, "notes_on_the_results": {"notes": ["VASP then ran HSE06 on three of the defect's structures and on the perfect cell, with the atoms held. Those are the states that were stable in r²SCAN or might become so, and the hybrid hasn't tested any other charge. The valence-band top is the perfect cell's highest level, moved by r²SCAN's step from its k-point to the true top, and the gap of 6.5 eV is HSE06's by our DFT code.", "As the Fermi level rises through the gap, the defect's charge goes from +1 to −1. (+1/−1) lies 3.84 eV above the valence-band top and 2.66 eV below the conduction-band bottom. It takes more than one electron at once (negative U), and there the charge 0 lies 1.29 eV higher.", "Counting from the valence-band top, the study from r²SCAN's energies, in the same gap, has (+1/−1) at 3.85 eV.", "At a charge of +1, it has 1 N at 1.04 Å. At a charge of −1, it has 2 Si at 1.71 Å and 1 Li at 1.79 Å.", "HSE06 often makes so wide a gap too narrow, by a few tenths of an eV or, in the widest, by over 2 eV, so levels may lie further from one edge or both than is given, and one just inside the true gap may be missed."]}, "run_times": {"this_property": ["Our DFT code, r²SCAN single point (12 atoms, 96 k-points): 4 s on 4 vCPUs (Intel Xeon 6975P-C).", "Our DFT code, HSE06 single point with band energies (12 atoms, 48 k-points, bands at 6 k-points): 32 s on 16 vCPUs (AMD EPYC).", "Our DFT code, r²SCAN single point with band energies (12 atoms, 216 k-points, bands at 4 k-points): 13 s on 4 vCPUs (Intel Xeon).", "Our DFT code, r²SCAN DFPT Γ-point phonons, permittivity and Born charges with their ground state (12 atoms, 96 k-points, further k-points of its own for the field's response): 46 s on 4 vCPUs (Intel Xeon 6975P-C).", "pydefect, finite-size charge corrections, 14 runs: 2 to 3 s each on 4 vCPUs, summing to 31 s.", "Its runs, timed or not, include those on the perfect crystal, and the semilocal search for the defect's structures."]}}